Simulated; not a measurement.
{"formula": "Sc8IrGa2", "space_group": "C2/m", "property": "altermagnetism and spin splitting", "method": {"name": "r²SCAN", "program": "dft", "known_error": "Its classing of a given order agreed with a second analysis for all 137 antiferromagnets in our tests, so it is as sure as the calculated order and structure."}, "notes": ["The values leave out spin–orbit coupling.", "The remaining notes are on the crystal's structure and ground state.", "r²SCAN can give a metal moments that are too large, or that the real one lacks, and can choose the wrong order."], "values": {"is_altermagnet": false, "largest_spin_moment_within_a_sphere_μB": 0.46}, "structure": {"cell": {"a": 16.059, "b": 4.698, "c": 6.762, "beta": 114.57}, "sites": [["Sc", "4i", 0.0944, 0, 0.4336], ["Sc", "4i", 0.1631, 0, 0.9488], ["Sc", "4i", 0.3045, 0, 0.7127], ["Sc", "4i", 0.4797, 0, 0.2053], ["Ir", "2a", 0, 0, 0], ["Ga", "4i", 0.327, 0, 0.3257]], "relaxed_in": "r²SCAN", "starting_structure": "a calculated one from the Alexandria database"}, "ground_state": {"method": "r²SCAN", "program": "dft", "energy_above_hull_meV_per_atom": 64, "magnetic_order": "antiferromagnetic"}, "notes_on_the_results": {"notes": ["In the calculated order, spins are parallel out to 5.42 Å, and opposed in all of the Sc2–Sc2 pairs at 5.56 Å and in none of the Sc2–Sc3 pairs at 5.73 Å. That leaves out the Sc atoms with smaller moments. An element's sites are numbered as they come in the structure. The real crystal's pattern can be another.", "It isn't an altermagnet, since a translation takes one spin's atoms to the other's, which makes the two spins' bands the same at every k-point. None of the orders that were searched is one."]}}